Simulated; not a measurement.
{"formula": "Sr2ZnAsN", "space_group": "P2_1/m", "property": "Seebeck coefficient against doping and temperature", "of": {"carriers": "electrons"}, "method": {"name": "Boltzmann equation at a constant relaxation time, on HSE06's bands with spin–orbit coupling, as our own script fitted them to its levels and r²SCAN's", "program": "The DFT code and BoltzTraP2 26.3.1", "known_error": "In our only tests with gaps over 1 eV in r²SCAN, on three oxides and TiCoSb, whose gaps reach 2.2 eV, it fell short of all 14 measured coefficients, typically by a third."}, "notes": ["BoltzTraP2 interpolated the bands from 707 k-points that symmetry leaves distinct, and misses further points near the edges by about 1 meV.", "Each mass is that of one parabolic band with as many electrons and the same conductivity or Seebeck coefficient.", "The values without an axis are for grains of all orientations side by side. In so low a symmetry the axes are the conductivity's principal ones, which are found anew at each doping and temperature.", "While one sign of carrier conducts, the coefficient depends on how the relaxation time changes with energy, and not on its length. The second set of values has scattering in proportion to the density of states, which in doped crystals missed measurements by more, nearly always falling short, and sometimes had the wrong sign.", "The highest power factor is sought among the dopings of 10¹⁷ to 10²¹ per cm³ that give the coefficient the carriers' own sign, and leave the Fermi level within 0.5 eV of the gap.", "Doping only moves the Fermi level in the static crystal's bands, which is crude at 10²¹ per cm³. Phonon drag and polarons are left out, and whether the crystal can be so doped or so heated isn't calculated."], "caution": "Some of these results are doubtful; see the notes after them.", "values": {"net_doping_per_cm3": [1e+18, 1e+19, 1e+20, 1e+21], "seebeck_coefficient_microvolt_per_K": {"300 K": [-591, -393, -203, -57], "600 K": [-674, -476, -280, -104], "900 K": [-719, -522, -325, -139]}, "seebeck_coefficient_with_scattering_by_density_of_states_microvolt_per_K": {"300 K": [-533, -337, -159, -26], "600 K": [-625, -427, -233, -64], "900 K": [-670, -475, -279, -100]}, "seebeck_coefficient_by_axis_microvolt_per_K": {"best conducting": {"300 K": [-589, -392, -202, -64], "600 K": [-666, -468, -292, -119], "900 K": [-736, -539, -342, -158]}, "second": {"300 K": [-599, -401, -210, -50], "600 K": [-686, -488, -272, -89], "900 K": [-705, -507, -309, -117]}, "third": {"300 K": [-577, -379, -191, -51], "600 K": [-662, -464, -269, -95], "900 K": [-709, -511, -314, -130]}}, "conductivity_over_relaxation_time_1e18_per_ohm_m_s": {"300 K": [0.035, 0.35, 3.5, 30], "600 K": [0.032, 0.32, 3.2, 27], "900 K": [0.028, 0.28, 2.8, 25]}, "conductivity_over_relaxation_time_by_axis_1e18_per_ohm_m_s": {"best conducting": {"300 K": [0.046, 0.46, 4.6, 40], "600 K": [0.041, 0.41, 4.0, 38], "900 K": [0.039, 0.39, 3.8, 36]}, "second": {"300 K": [0.041, 0.41, 4.2, 37], "600 K": [0.04, 0.4, 4.0, 32], "900 K": [0.034, 0.34, 3.4, 28]}, "third": {"300 K": [0.018, 0.18, 1.7, 13], "600 K": [0.015, 0.15, 1.4, 12], "900 K": [0.013, 0.13, 1.2, 10]}}, "undoped_seebeck_coefficient_microvolt_per_K": {"900 K": 432}, "undoped_seebeck_coefficient_with_scattering_by_density_of_states_microvolt_per_K": {"900 K": 784}, "undoped_seebeck_coefficient_by_axis_microvolt_per_K": {"best conducting": {"900 K": 658}, "second": {"900 K": -359}, "third": {"900 K": -302}}, "undoped_conductivity_over_relaxation_time_1e18_per_ohm_m_s": {"900 K": 0.0013}, "undoped_conductivity_over_relaxation_time_by_axis_1e18_per_ohm_m_s": {"best conducting": {"900 K": 0.0029}, "second": {"900 K": 0.00055}, "third": {"900 K": 0.00031}}, "undoped_carriers_of_each_sign_per_cm3": {"900 K": 1.2e+16}, "fermi_level_above_the_conduction_band_bottom_eV": {"300 K": [-0.11, -0.05, 0.02, 0.16], "600 K": [-0.28, -0.16, -0.03, 0.15], "900 K": [-0.47, -0.29, -0.11, 0.12]}, "conductivity_mass_in_electron_masses": {"300 K": [0.8, 0.8, 0.81, 0.94], "600 K": [0.88, 0.88, 0.89, 1.0], "900 K": [0.99, 0.99, 1.0, 1.1]}, "seebeck_mass_in_electron_masses": {"300 K": [2.1, 2.1, 2.1, 1.9], "600 K": [2.0, 2.0, 2.0, 1.9], "900 K": [1.9, 1.9, 1.9, 1.8]}, "highest_power_factor_over_relaxation_time_1e10_W_per_m_K2_s": {"300 K": 16, "600 K": 34, "900 K": 50}, "doping_at_that_power_factor_per_cm3": {"300 K": 2e+20, "600 K": 4e+20, "900 K": 7e+20}, "seebeck_coefficient_at_that_power_factor_microvolt_per_K": {"300 K": -146, "600 K": -163, "900 K": -170}, "gap_of_these_bands_eV": 1.5}, "structure": {"cell": {"a": 6.885, "b": 4.024, "c": 8.589, "beta": 108.11}, "sites": [["Sr", "2e", 0.1851, 0.25, 0.3767], ["Sr", "2e", 0.2015, 0.25, 0.9665], ["Zn", "2e", 0.5355, 0.25, 0.751], ["As", "2e", 0.6789, 0.25, 0.3008], ["N", "2e", 0.8265, 0.25, 0.8278]], "relaxed_in": "r²SCAN", "starting_structure": "a calculated one from the Alexandria database"}, "ground_state": {"method": "r²SCAN", "program": "dft", "energy_above_hull_meV_per_atom": 0, "magnetic_order": "none"}, "notes_on_the_results": {"notes": ["The bands are r²SCAN's, corrected by a fit to HSE06's own levels at 56 k-points. Near the edges the fit misses a point that is left out of it by about 7 meV, on average.", "The bands have a gap of 1.50 eV, against a gap of 1.09 eV in r²SCAN with spin–orbit coupling.", "Within 0.3 eV of their bottom, the conduction bands have minima at a point near k = (0.33, 0.5, −0.27) (2 valleys, shared by 2 bands) and at Γ (one valley, 0.04 eV higher). Here k is in the reciprocal axes of the conventional cell. Near the conduction band's bottom the fit misses one of HSE06's own levels by 40 meV, so a valley there may be only the fit's, and the electrons' masses and coefficients may be well off. Valleys with a barrier of under 15 meV between them count as one.", "The undoped values hang on the gap, and the coefficient above all on the assumption that electrons and holes have the same relaxation time. At 900 K they hold only for a perfect crystal, since a real one's defects can outnumber so few carriers. At 900 K the coefficient can be tens of μV/K off, since the sums count no state over 18 kT from the Fermi level. At 300 and 600 K the gap is too wide for the sums to give them.", "The remaining notes are on the crystal's structure and ground state.", "At its size, the gap in r²SCAN is typically 20 to 40% too narrow, by our tests, and can be under half the real one."]}, "run_times": {"this_property": ["r²SCAN+SOC single point with band energies, 11 runs (10 atoms, 48 k-points): from 9 s (bands at 9 k-points) to 36 s (bands at 127 k-points) on 16 vCPUs (AMD EPYC), summing to 4.3 min.", "Gaussian-process model of a hybrid's correction to the bands, 4 runs: 2 s each on 4 vCPUs (AMD EPYC), summing to 8 s.", "HSE06+SOC single point with band energies, 3 runs (10 atoms, 18 k-points, light settings): from 71 s (bands at 15 k-points) to 84 s (bands at 18 k-points) on 16 vCPUs (AMD EPYC), summing to 3.9 min.", "BoltzTraP2, band interpolation and Boltzmann transport (10 atoms, 8 bands, 707 irreducible k-points): 26 s on 4 vCPUs (AMD EPYC).", "BoltzTraP2, band interpolation and search for valleys (10 atoms, 8 bands, 707 irreducible k-points): 22 s on 4 vCPUs (AMD EPYC).", "Together these used 2.2 vCPU-hours."]}}